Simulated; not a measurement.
{"formula": "BaAg2SnS4", "space_group": "I222", "property": "relaxed structure and ground state", "method": {"name": "r²SCAN+D4", "program": "dft", "in_general": "The crystal is relaxed with density functional theory in a plane-wave PAW code, using r²SCAN+D4, with spin. That is r²SCAN, a meta-GGA functional, with the D4 correction for dispersion forces. DFT starts from a learned potential's guess (PET-MAD or PET-OMat) where that lies near the starting structure, and from the starting structure too where the guess goes far. A few collinear magnetic orders are tried wherever a moment survives, and the relaxation keeps the starting symmetry unless such an order lowers it. All this is at 0 K, for perfectly ordered crystals, without zero-point energy, spin–orbit coupling or a Hubbard U. D4 adds an attraction between pairs of atoms, whose strength goes by their elements, their numbers of neighbours and their estimated charges, and a term for triples. For many elements the pairs' strength can change abruptly with the number of neighbours, which put steps of up to 40 meV per atom in the energies of their measured crystals as we scaled the cells. Such steps turned up with Be, Na, Mg, K, Ca, Cr, Mn, Fe, Co, Ni, Rb, Sr, Tc, Ru, Pd, In, Sn, Cs, Ba, Eu, Re, Os, Tl and Pb, though seldom with some of them. Smaller ones, of up to about 7 meV per atom, also turned up with some of the other elements, most often Mo and W."}, "notes": ["The dispersion term of r²SCAN+D4 can change abruptly with an atom's number of neighbours. As we scaled measured crystals' cells, this put steps of up to 7 meV per atom in the energies of some with Sn, and of up to 10 meV per atom in the energies of some with Ba. We didn't check this crystal or its elements' references for such a step. One could make its cell and energy wrong."], "structure": {"cell": {"a": 6.843, "b": 7.191, "c": 8.155}, "sites": [["Ag", "4i", 0, 0, 0.3126], ["Ba", "2b", 0.5, 0, 0], ["Sn", "2d", 0, 0.5, 0], ["S", "8k", 0.2029, 0.3069, 0.1698]], "relaxed_in": "r²SCAN+D4", "starting_structure": "a measured one from the Crystallography Open Database", "before_relaxation": {"space_group": "I222", "cell": {"a": 6.854, "b": 7.127, "c": 8.117}, "sites": [["Ag", "4i", 0, 0, 0.2959], ["Ba", "2b", 0.5, 0, 0], ["Sn", "2d", 0, 0.5, 0], ["S", "8k", 0.2016, 0.3057, 0.1681]]}}, "values": {"volume_Å3_per_atom": 25.08, "density_g_per_cm3": 4.97, "formation_energy_eV_per_atom": -0.936, "band_gap_eV": 0.8, "least_direct_gap_eV": 1.28, "magnetic_order": "none"}, "measured": ["Measured at an unlisted temperature: a = 6.854 Å, b = 7.127 Å and c = 8.117 Å (Teske and Vetter, Zeitschrift für anorganische und allgemeine Chemie 427, 200, 1976; COD 1509717). The relaxed volume is 1.2% larger. In the measured cell, the relaxed fractional coordinates put every atom within 0.14 Å of its measured place."], "notes_on_the_results": {"notes": ["Relaxed BaAg₂SnS₄: space group I222, 8 atoms in the primitive cell, 25.08 Å³ per atom, 4.97 g/cm³", "Neighbours: Ag has 4 S (2 at 2.47 and 2 at 2.86 Å, the nearest two 173° apart) and 1 Ag at 3.06 Å [AgS₄, with angles of 89, 93, 132 and 173°]. Ba has 8 S (4 at 3.30 and 4 at 3.33 Å) [BaS₈ triangular dodecahedron]. Sn has 4 S at 2.40 Å [SnS₄ tetrahedron]. S has 1 Sn at 2.40 Å, 2 Ag at 2.47 and 2.86 Å and 2 Ba at 3.30 and 3.33 Å. The shortest Ag–Sn distance is 3.75 Å and Ag–Ba 3.91 Å.", "DFT ends in this structure both from the starting structure and from a learned potential's guess.", "Formation energy: −0.936 eV per atom, from fcc Ag (space group Fm-3m), bcc Ba (space group Im-3m), grey Sn (space group Fd-3m) and orthorhombic S₈ (space group Fddd).", "Magnetism: no moments survive from a start with parallel spins.", "Band gap (r²SCAN+D4): 0.80 eV, indirect, from the zone-boundary point k = (0, 0, 1) to Γ. The least direct gap is 1.28 eV, at the zone-boundary point k = (0, 0, 1). Here k is in the reciprocal axes of the conventional cell."]}, "run_times": {"this_calculation": ["r²SCAN+D4 single point, 5 runs (8 atoms): from 11 s (4×4×4 k-mesh, spin-polarised) to 15 s (192 k-points) on 4 vCPUs, summing to 68 s.", "r²SCAN+D4 relaxation, 2 runs (8 atoms): 15 s (4×4×4 k-mesh, 4 steps) and 19 s (96 k-points, 5 steps) on 4 vCPUs (Intel Xeon).", "r²SCAN+D4 single point with band energies, 2 runs (8 atoms, 5×5×5 k-mesh): 9 s (bands at 8 k-points) and 20 s (bands at 102 k-points) on 4 vCPUs (AMD EPYC).", "Together these used 8.7 vCPU-minutes."]}}